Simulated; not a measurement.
{"formula": "CaPd2Sn", "space_group": "R-3m", "property": "orbital make-up of the electronic states", "method": {"name": "r²SCAN, with Löwdin's projections of the states", "program": "our DFT code", "known_error": "In our tests on 61 crystals, our DFT code and VASP agreed within 0.05 eV on a centre and 1 point on a share nine times in ten, but another choice of orbitals often changes a share by 10 to 60% of itself, and typically moves a centre by 0.1 eV, or by 0.3 for an early metal's d and 0.7 for a metal's p."}, "notes": ["Our DFT code projects the states on free atoms' orbitals, made orthogonal by Löwdin's method, and our own script averages over energy, so counts and shares are approximate.", "A shell's centre is the mean energy of the middle 80% of its filled states, over all its element's atoms, and its marks are the means around their 10% and 90% points. Its count includes its share of the bonds, so a formally empty shell has one too.", "Energies are from the Fermi level, and states are counted down to −12 eV, or −17 for Sn 5s and Sn 5p. A shell may have gaps between its marks, so its centre is a mean and needn't be a level. Weight in a distant band can pull a mark far out, and the centre too.", "Densities of states are of both spins, and are converged to about 5%, except beside narrow peaks and in dips. Those at the Fermi level are averaged over about 0.1 eV, so beside a steep edge they take in its tail.", "The rest of the states lies in shells that aren't named, such as most elements' outer s, or in no orbital, as between the atoms. Most metals' empty p shells aren't projected on, so their neighbours' counts and shares take in part of that weight.", "The empty d shell of Ca is projected on for the shares, and not for the counts.", "The d shell of Ca is wide enough to take in part of the neighbours' states, so its weight at the Fermi level can be too high.", "These states are calculated without spin–orbit coupling, which would split Sn 5p."], "caution": "The crystal's structure or ground state is in some doubt; see the notes after the results.", "values": {"filled_shells": {"Pd 4d": {"electrons_per_atom": 9.5, "centre_eV": -3.02, "lower_mark_eV": -4.4, "upper_mark_eV": -1.9}, "Sn 5s": {"electrons_per_atom": 1.5, "centre_eV": -7.81, "lower_mark_eV": -8.9, "upper_mark_eV": -2.3}, "Sn 5p": {"electrons_per_atom": 3.1, "centre_eV": -2.88, "lower_mark_eV": -5.0, "upper_mark_eV": -0.3}}, "states_at_the_fermi_level_per_eV_per_atom": 0.46, "mean_states_per_eV_per_atom_in_ranges_from_the_fermi_level": {"−1.5 to 0 eV": 0.41, "−0.3 to 0 eV": 0.51, "0 to 0.3 eV": 0.43, "0 to 1.5 eV": 0.34}, "shares_at_the_fermi_level_percent": {"Sn 5p": 40, "Pd 4d": 27, "Ca 3d": 13, "Sn 5s": 2, "the rest": 17}, "states_at_the_fermi_level_per_eV_per_atom_of_its_element": {"Ca 3d": 0.24, "Pd 4d": 0.25, "Sn 5s": 0.042, "Sn 5p": 0.74}}, "structure": {"cell": {"a": 4.597, "c": 13.972}, "sites": [["Ca", "3a", 0, 0, 0], ["Pd", "6c", 0, 0, 0.2068], ["Sn", "3b", 0, 0, 0.5]], "relaxed_in": "r²SCAN", "starting_structure": "a calculated one from the Alexandria database"}, "ground_state": {"method": "r²SCAN", "program": "our DFT code", "energy_above_hull_meV_per_atom": 41, "magnetic_order": "none"}, "notes_on_the_results": {"notes": ["Within 1.5 eV of the Fermi level the density of states, per eV and atom and averaged over about 0.1 eV, is highest (0.54) at −0.30 eV. Within 1.5 eV of the Fermi level it is lowest (0.22) at +1.10 eV.", "The remaining notes are on the crystal's structure and ground state.", "The crystal lies 41 meV per atom above another structure of this formula, one built by analogy with a form of EuPd₂Ge, in space group Pna2_1."]}, "run_times": {"this_property": ["Our DFT code, r²SCAN single point with density of states, 2 runs (4 atoms, 9×9×9 k-mesh, 17×17×17 k-mesh for the density of states): 38 to 42 s each on 4 vCPUs (Intel Xeon).", "Of these, the runs added for the analysis of the shells (methods run: r²SCAN) used 2.8 vCPU-minutes.", "Of these, the runs added for the analysis of the Fermi level (methods run: r²SCAN) used 2.5 vCPU-minutes.", "A calculation may also rest on runs that weren't added for it."]}}